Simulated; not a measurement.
{"formula": "InN", "space_group": "P6_3mc", "property": "barrier to an ion's migration", "of": {"ion": "In", "charge": 3, "mechanism": "vacancy", "path": "the easiest that leads in all three directions"}, "method": {"name": "r²SCAN in a supercell, on paths from nudged elastic bands in the learned potential PET-MAD", "program": "The DFT code, with UPET 0.3.1 and ASE 3.30 for the paths"}, "notes": ["The barrier is the least energy, above the lowest form of one isolated vacancy, at which the hops that were found join into one network in three directions. The energy to make the vacancy, its binding to other defects, and zero-point motion are left out.", "The potential's own values and the size corrections come from structures that the learned potential PET-MAD relaxed and DFT didn't. The potential was trained on r²SCAN, and has no notion of charge.", "Each energy has its own size correction, for the strain between the defect and its periodic copies, which the potential finds in a cell of 192 atoms. By a sum over point charges, the charge's interaction with its copies makes the barrier too high by about 2.3 eV divided by the static permittivity, which wasn't calculated.", "Fixed settings of the search for hops, unless a run says otherwise: BFGS relaxes the defect's forms to 0.015 eV/Å or for 150 steps, whichever comes first. A band starts with 5 to 9 images between its ends, and has springs of 1 eV/Å² and the improved tangent. FIRE moves it to 0.3 eV/Å or for 25 steps, and then, with its top image climbing and looser limits for the others, to 0.04 eV/Å or for 80 steps. A band that passes a resting place is split there. A top image that hasn't settled is then moved on its own, by BFGS. A hop is given up if its ends relax to other places, if over 0.12 eV/Å is left on its top image, or if an atom jumps over 2.2 Å between images. In a larger cell BFGS relaxes each form and saddle to 0.01 eV/Å or for 110 steps, with a saddle kept from moving along its band. Any band still running 120 minutes into the search is stopped, and so is any relaxation at 180 minutes.", "Fixed settings of DFT's correction of a hop: it takes up to 10 quasi-Newton steps, which start from the potential's force constants and move no atom over 0.2 Å. They end once the next is predicted to change the energy by under 0.02 eV, or 0.06 after the last that is allowed, and that change is added. A saddle whose first forces reach 0.15 eV/Å (rms) is also tested by a step off it."], "caution": "Some of these results are doubtful; see the notes after them.", "structure": {"cell": {"a": 3.548, "c": 5.722}, "sites": [["In", "2b", "1/3", "2/3", 0], ["N", "2b", "1/3", "2/3", 0.3794]], "relaxed_in": "r²SCAN", "starting_structure": "a measured one from the Crystallography Open Database"}, "values": {"barrier_in_all_three_directions_eV": 1.63, "hops_calculated_in_DFT": [{"between": "two In sites", "length_Å": 3.52, "saddle_above_the_lowest_form_eV": 1.63}], "neighbours_of_the_moving_ion": {"at_the_limiting_saddle": "2 N at 1.99 to 2.07 Å", "nearest_other_atom_there": "N at 2.82 Å", "nearest_N_there_had_they_not_moved": "1.56 to 1.98 Å", "nearest_N_when_it_is_on_its_lattice_site": "4 at 2.16 Å"}, "size_correction_in_the_barrier_eV": -0.19, "by_the_learned_potential_alone": {"barrier_in_all_three_directions_eV": 1.85, "energies_along_the_limiting_hop_without_size_correction_eV": [0.0, 0.25, 1.37, 2.04, 1.61, 1.08, 0.93, 0.56, 0.01], "limiting_hop_bows_by_Å": 0.4}}, "ground_state": {"method": "r²SCAN", "program": "dft", "energy_above_hull_meV_per_atom": 0, "magnetic_order": "none"}, "notes_on_the_results": {"notes": ["The supercell has 48 atoms and repeats every 9.1 Å, with the crystal's lattice held. The vacancy is made by removing In³⁺, against a uniform background charge, so no polaron goes with it. The crystal's gap is too narrow to tell whether the vacancy keeps that charge, or passes some of it to the bands.", "On the potential's vacancy and saddle, r²SCAN found forces of 0.33 eV/Å (rms). Relaxing them in r²SCAN moved atoms by up to 0.07 Å. That took 1 step for the vacancy and 3 steps for the saddle.", "The easiest path, which crosses the crystal in the ab plane, takes 1.61 eV, by a calculation that rests partly on structures which only the potential relaxed.", "In the supercell the potential has 1.75 eV for the saddle that limits its own easiest path, and on the same structures, with no atom moved, a second potential, PET-OMat, has 1.54 eV.", "The search follows a limited number of forms and hops, and can miss a lower path. Of 3 candidate hops, 2 were followed to a saddle.", "The remaining notes are on the crystal's structure and ground state.", "In r²SCAN, a gap as narrow as this crystal's is often half the real one, or less."]}, "run_times": {"this_property": ["The learned potential PET-MAD, relaxations and nudged elastic bands for a vacancy's hops (47 atoms, at least 2 paths, minima and saddles relaxed again with 191 atoms): 2.7 min on 16 vCPUs (AMD EPYC).", "The learned potential PET-MAD, finite-difference Hessian to precondition DFT's steps, 2 runs (47 atoms): 29 to 32 s each on 4 vCPUs (AMD EPYC).", "r²SCAN single point, 7 runs (47 atoms, 80 k-points, charged cell): 58 s to 2.2 min each on 16 vCPUs, summing to 9.9 min.", "Together these used 3.4 vCPU-hours."]}}